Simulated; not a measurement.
{"material": "amorphous Zr₂Al₂O₇", "defect": "Ce in place of Zr", "method": "These results are calculated by density functional theory, in the hybrid HSE06 unless a key names another functional. The film is modelled by 6 periodic cells, with no surface, which were chosen from 8 for a low energy and a wide gap. First the learned potential PET-MAD-S 1.6 quenched them from the melt at about 60 K/ps, with springs to keep hot anions from pairing. r²SCAN then aged each by keeping whichever of over 100 local disturbances lowered it, and r²SCAN+rVV10 relaxed it to zero stress. Plain r²SCAN then relaxed its atoms once more. Each site is a random Zr atom of a cell. The film only relaxes about the defect, and isn't melted or annealed with it, so an impurity that was there during growth may be bonded otherwise. Our plane-wave PAW DFT code relaxed each charge at fixed volume and spin, first in r²SCAN (500 eV) from distorted starts and from the neighbouring charges' structures, and then in HSE06 (450 eV) from the best of those, at Γ. Spin–orbit coupling and zero-point motion are left out. Charged cells have Kumagai and Oba's correction, and vertical levels that of Gake et al., both in our own code, with the film's dielectric constants from perturbation theory in r²SCAN, at Γ in one to three of its cells.", "known_error": "In our tests, mostly on vacancies, H and main-group guests in oxides and nitrides, a site's thermodynamic level in HSE06 moved by 0.05 eV in VASP at the same structures (root mean square), by 0.2 in a cell four times as large, and by 0.2 with 60% more starts, which moved a mean of six sites by 0.1. Most hardly moved, and a few by 1 eV or more. Those starts moved HSE06's vertical levels by 0.4 eV, and formation energies in both HSE06 and r²SCAN by 0.2, apart from two sites in Si₃N₄. Where we compared them, HSE06's gaps of such cells lay from about 1.5 eV under measured ones (SiO₂ and AlN) to about 1 over (Nb₂O₅), so whether a level near an edge is in a real film's gap isn't settled.", "check_against_measurements": "In HSE06, eleven vertical levels in amorphous oxides were 0.9 eV from measured absorption, photoemission and detrapping energies (root mean square), which misses our bar of 0.6, though an absorption also has the attraction that these leave out. The error in a change was 1.2 eV, against 2.1 for predicting none. HSE06's thermodynamic levels in two silicate glasses failed against redox potentials in melts: under 80% of pairs were in order, and changes were worse than predicting none. A melt compensates each charge and these cells don't, and the errors follow the defect's charge, by about 1 eV for each unit.", "definitions": "A level is the Fermi level at which two relaxed charges are equal in energy, whatever barrier lies between them. A vertical level keeps the atoms of its first charge, and has no attraction between electron and hole. Each method's edges are its own highest filled and lowest empty levels of the same cell with nothing added. They can be tail states, and they and the film's own traps can lie on the miscoordinated atoms that a fast quench leaves. U is the level at which a charge gains an electron less that at which it loses one. It is given only at sites where every carrier is on or beside the defect, and the spin on the Ce changes in both steps with no bond between anions made or broken, so its mean needn't be the difference of the mean levels. A carrier counts as spread if under about half of it lies in a sphere of 15 atoms' volume. So small a cell can't hold a shallow, hydrogen-like state. A state with no unpaired electron is spin-restricted. Each method has its own state of each charge, which is the lowest that it found, except that one with a spread carrier has to be 0.7 eV lower to count, and one with a carrier trapped elsewhere 0.5 eV. Charges that weren't tried can be lower, as the film itself can trap further carriers. A bond is any contact within 0.45 Å of the covalent radii's sum that no third atom bridges at over 80°. Formation energies have the Fermi level at the method's own valence edge, and exchange atoms with fcc Ce and ω-Zr. They leave out what the glass itself gained, where undoing the defect shows a gain. If the Ce held all the change, its formal valence would be the charge plus 4. An atom's spin or share is that in its Voronoi cell.", "charges_tried": ["+1", "0", "−1"], "site": "5 of 6", "place_angstrom": [5.53, 8.5, 3.76], "bonds_of_the_Zr_that_was_there_in_r2scan": "O at 2.00, O at 2.09, O at 2.10, O at 2.18, O at 2.19, O at 2.40, O at 2.76, O at 2.77 Å", "the_host_cells_atoms_by_number_of_bonds_in_r2scan": {"Al": {"4": 6, "5": 8, "6": 6}, "O": {"2": 1, "3": 45, "4": 22, "5": 2}, "Zr": {"5": 1, "6": 5, "7": 12, "8": 2}}, "structure_before_relaxing_made_from_the_r2scan_host": {"lattice_angstrom": [[10.869, -0.009, 0.049], [-0.009, 10.993, -0.006], [0.049, -0.006, 10.431]], "positions_angstrom": {"Al1": [4.54, 2.2, 2.85], "Al2": [7.23, 6.58, 1.4], "Al3": [8.77, 4.85, 7.53], "Al4": [7.01, 7.08, 8.87], "Al5": [2.07, 6.8, 0.19], "Al6": [7.71, 7.57, 6.02], "Al7": [2.4, 2.73, 5.15], "Al8": [10.61, 6.17, 1.85], "Al9": [3.78, 3.19, 8.09], "Al10": [0.81, 1.35, 6.95], "Al11": [2.2, 9.69, 9.17], "Al12": [6.32, 4.21, 2.94], "Al13": [1.89, 7.08, 7.37], "Al14": [0.9, 4.27, 7.18], "Al15": [6.48, 4.08, 9.86], "Al16": [10.73, 0.27, 9.33], "Al17": [2.63, 1.6, 0.32], "Al18": [9.0, 5.16, 4.29], "Al19": [6.86, 0.26, 3.56], "Al20": [4.09, 6.06, 8.89], "O21": [10.3, 10.08, 3.22], "O22": [1.22, 5.75, 6.29], "O23": [7.69, 0.36, 1.95], "O24": [5.91, 7.18, 5.48], "O25": [10.47, 1.78, 8.33], "O26": [1.42, 1.98, 3.73], "O27": [4.53, 3.98, 2.56], "O28": [4.63, 10.39, 7.67], "O29": [9.18, 8.86, 5.87], "O30": [0.25, 7.78, 7.9], "O31": [10.21, 2.39, 2.43], "O32": [8.55, 1.32, 4.14], "O33": [1.42, 8.1, 5.55], "O34": [4.32, 8.1, 2.23], "O35": [5.29, 10.44, 3.0], "O36": [7.63, 3.9, 8.44], "O37": [5.32, 7.36, 8.68], "O38": [1.88, 6.07, 2.02], "O39": [0.51, 9.73, 10.02], "O40": [10.82, 4.63, 1.04], "O41": [3.54, 6.63, 4.18], "O42": [6.42, 0.64, 5.35], "O43": [9.19, 2.91, 10.43], "O44": [3.74, 6.48, 6.97], "O45": [0.26, 7.19, 0.34], "O46": [8.87, 6.48, 2.0], "O47": [2.47, 8.55, 0.35], "O48": [7.41, 9.53, 4.18], "O49": [6.85, 8.86, 7.02], "O50": [2.08, 10.28, 2.38], "O51": [0.95, 1.31, 10.34], "O52": [6.52, 2.17, 9.91], "O53": [3.2, 10.86, 10.04], "O54": [3.78, 2.18, 9.52], "O55": [10.35, 4.6, 8.26], "O56": [3.42, 3.81, 6.41], "O57": [3.84, 1.22, 1.6], "O58": [3.95, 1.98, 4.45], "O59": [6.32, 2.14, 3.16], "O60": [8.75, 4.31, 5.85], "O61": [2.49, 1.23, 6.31], "O62": [0.74, 2.95, 6.05], "O63": [5.01, 1.94, 7.36], "O64": [8.09, 3.92, 3.42], "O65": [10.67, 5.2, 3.64], "O66": [2.02, 3.2, 0.94], "O67": [2.32, 4.39, 4.16], "O68": [6.96, 5.92, 10.2], "O69": [0.12, 7.64, 2.97], "O70": [9.61, 9.98, 8.11], "O71": [7.2, 0.06, 8.56], "O72": [9.12, 0.4, 10.19], "O73": [4.91, 4.48, 8.81], "O74": [3.83, 6.16, 0.27], "O75": [8.26, 1.65, 6.8], "O76": [1.89, 3.52, 8.45], "O77": [9.44, 9.06, 1.13], "O78": [2.25, 6.23, 8.94], "O79": [1.17, 10.76, 7.96], "O80": [8.04, 6.51, 7.5], "O81": [5.61, 10.26, 0.19], "O82": [6.89, 3.91, 1.23], "O83": [6.0, 4.2, 4.88], "O84": [10.73, 0.31, 5.83], "O85": [6.07, 6.02, 2.65], "O86": [2.76, 8.61, 7.89], "O87": [4.41, 9.47, 5.24], "O88": [7.09, 8.33, 1.95], "O89": [8.47, 6.82, 4.56], "O90": [7.97, 8.31, 9.63], "Zr91": [5.14, 0.71, 9.17], "Zr92": [10.55, 0.92, 3.88], "Zr93": [4.37, 0.57, 5.95], "Zr94": [3.9, 10.02, 1.46], "Zr95": [7.96, 10.5, 6.7], "Zr96": [8.28, 1.89, 8.83], "Zr97": [4.37, 5.26, 5.45], "Zr98": [0.68, 9.19, 1.63], "Zr99": [0.15, 9.37, 6.51], "Zr100": [9.99, 8.29, 9.5], "Zr101": [1.05, 3.66, 2.59], "Zr102": [7.61, 10.09, 0.36], "Zr103": [0.35, 3.29, 9.92], "Zr104": [8.88, 8.44, 3.13], "Zr105": [4.71, 8.46, 6.99], "Zr106": [7.42, 2.65, 5.23], "Zr107": [8.27, 2.4, 1.75], "Zr108": [3.98, 5.94, 2.19], "Zr109": [1.43, 6.46, 4.34], "Ce110": [5.53, 8.5, 3.76]}}, "gap_in_hse06_ev": 4.98, "gap_in_r2scan_ev": 3.8, "levels": [{"charges": "+1/0", "above_valence_edge_in_hse06_ev": 0.76, "below_conduction_edge_in_hse06_ev": 4.21, "above_valence_edge_in_r2scan_ev": 0.12, "notes_on_hse06": ["Here a carrier lies mainly on the film's atoms beyond the defect's first neighbours at charge +1, in a trap that the film has anyway or that the defect made."]}, {"charges": "0/−1", "above_valence_edge_in_hse06_ev": 2.81, "below_conduction_edge_in_hse06_ev": 2.17, "above_valence_edge_in_r2scan_ev": 2.47}], "vertical_levels": [{"from_charge": "0", "to_charge": "−1", "above_valence_edge_in_hse06_ev": 4.1, "below_conduction_edge_in_hse06_ev": 0.88}, {"from_charge": "−1", "to_charge": "0", "above_valence_edge_in_hse06_ev": 1.61, "below_conduction_edge_in_hse06_ev": 3.37}], "states_in_hse06": [{"charge": "+1", "unpaired_electrons": 1, "carriers": "some trapped elsewhere in the film", "lowest_of_the_charges_tried_at_fermi_levels": "below 0.76 eV", "formation_energy_in_r2scan_ev": 0.21, "correction_included_in_hse06_ev": 0.2, "bonds_of_the_added_Ce": "O at 2.05, O at 2.20, O at 2.22, O at 2.35, O at 2.38, O at 2.49, O at 2.71, O at 2.73 Å", "atoms_with_most_spin": [{"atom": "O43", "spin": 0.56, "from_the_added_atom_angstrom": 7.5, "bonds": "Zr at 2.12, Zr at 2.13, Zr at 2.22 Å"}, {"atom": "O72", "spin": 0.39, "from_the_added_atom_angstrom": 6.2, "bonds": "Al at 1.88, Zr at 2.15, Zr at 2.20 Å"}], "other_minima": [{"uncorrected_energy_over_this_in_hse06_ev": 0.44, "unpaired_electrons": 1}, {"uncorrected_energy_over_this_in_hse06_ev": 0.53, "unpaired_electrons": 1, "carriers": "on or beside the defect"}], "unpaired_electrons_tried_in_either_method": [1], "starts": {"HSE06": 3, "r²SCAN": 15}, "largest_force_ev_per_angstrom": 0.017, "relaxed_positions_of_atoms_that_moved_over_0.15_angstrom": {"O24": [5.9, 7.02, 5.68], "O43": [9.25, 2.71, 10.48], "O72": [9.16, 0.57, 10.22], "Zr97": [4.49, 5.33, 5.56], "Zr107": [8.25, 2.34, 1.9]}}, {"charge": "0", "unpaired_electrons": 0, "lowest_of_the_charges_tried_at_fermi_levels": "above 0.76 eV and below 2.81 eV", "formation_energy_in_r2scan_ev": 0.33, "bonds_of_the_added_Ce": "O at 2.06, O at 2.20, O at 2.23, O at 2.33, O at 2.39, O at 2.47, O at 2.73, O at 2.77 Å", "unpaired_electrons_tried_in_either_method": [0], "starts": {"HSE06": 1, "r²SCAN": 8}, "largest_force_ev_per_angstrom": 0.03, "relaxed_positions_of_atoms_that_moved_over_0.15_angstrom": {"O24": [5.9, 7.02, 5.69], "Zr97": [4.49, 5.32, 5.56]}}, {"charge": "−1", "unpaired_electrons": 1, "carriers": "on or beside the defect", "lowest_of_the_charges_tried_at_fermi_levels": "above 2.81 eV", "formation_energy_in_r2scan_ev": 2.8, "correction_included_in_hse06_ev": -0.01, "bonds_of_the_added_Ce": "O at 2.21, O at 2.33, O at 2.35, O at 2.47, O at 2.50, O at 2.51, O at 2.71, O at 2.79, O at 3.12 Å", "atoms_with_most_spin": [{"atom": "Ce110", "spin": 0.98}], "unpaired_electrons_tried_in_either_method": [1], "starts": {"HSE06": 1, "r²SCAN": 8}, "largest_force_ev_per_angstrom": 0.035, "relaxed_positions_of_atoms_that_moved_over_0.15_angstrom": {"Al18": [8.94, 5.27, 4.21], "O24": [5.9, 6.91, 5.84], "O48": [7.66, 9.79, 4.15], "O49": [6.84, 8.93, 6.82], "O71": [7.16, 0.13, 8.34], "O72": [9.08, 0.28, 10.09], "O87": [4.31, 9.52, 5.4], "O89": [8.3, 6.9, 4.54], "Zr95": [7.99, 10.55, 6.54], "Zr97": [4.5, 5.32, 5.58], "Ce110": [5.63, 8.37, 3.86]}}]}